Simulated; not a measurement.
{"formula": "CuNb13O33", "space_group": "C2/m", "property": "Seebeck coefficient against doping and temperature", "of": {"carriers": "electrons"}, "method": {"name": "Boltzmann equation at a constant relaxation time, on HSE06's bands with spin–orbit coupling, as our own script fitted them to its levels and r²SCAN's", "program": "The DFT code and BoltzTraP2 26.3.1", "known_error": "In our only tests with gaps over 1 eV in r²SCAN, on three oxides and TiCoSb, whose gaps reach 2.2 eV, it fell short of all 14 measured coefficients, typically by a third. Our checks add no k-points between the lines that a note describes, so a value can occasionally be off by several times what they show, above all where many bands cross near an edge, as in a supercell."}, "notes": ["Each mass is that of one parabolic band with as many electrons and the same conductivity or Seebeck coefficient.", "While one sign of carrier conducts, the coefficient depends on how the relaxation time changes with energy, and not on its length. The second set of values has scattering in proportion to the density of states, which in doped crystals missed measurements by more, nearly always falling short, and sometimes had the wrong sign.", "The highest power factor is sought among the dopings of 10¹⁷ to 10²¹ per cm³ that give the coefficient the carriers' own sign, and leave the Fermi level within 0.5 eV of the gap.", "Doping only moves the Fermi level in the static crystal's bands, which is crude at 10²¹ per cm³. Phonon drag and polarons are left out, and whether the crystal can be so doped or so heated isn't calculated.", "The remaining notes are on the crystal's structure and ground state.", "r²SCAN binds monovalent Cu in oxides too weakly against divalent Cu and the metal, by about 0.1 eV for each Cu atom in our test against measurement. So it makes Cu₂O unstable against CuO and Cu, though the real one is stable.", "r²SCAN puts Cu's and Ag's filled d levels too high, so such a compound's gap is typically 0.8 to 1.5 eV too narrow, and can close."], "caution": "Some of these results are doubtful; see the notes after them.", "structure": {"cell": {"a": 22.619, "b": 3.811, "c": 15.502, "beta": 91.55}, "sites": [["Cu", "2a", 0, 0, 0], ["Nb", "2c", 0, 0, 0.5], ["Nb", "4i", 0.0694, 0, 0.7285], ["Nb", "4i", 0.088, 0, 0.1805], ["Nb", "4i", 0.1389, 0, 0.9665], ["Nb", "4i", 0.156, 0, 0.4082], ["Nb", "4i", 0.2242, 0, 0.6384], ["Nb", "4i", 0.2927, 0, 0.8726], ["O", "2d", 0, 0.5, 0.5], ["O", "4i", 0.0125, 0, 0.2116], ["O", "4i", 0.0345, 0, 0.6198], ["O", "4i", 0.0731, 0, 0.0486], ["O", "4i", 0.0825, 0, 0.4531], ["O", "4i", 0.102, 0, 0.8649], ["O", "4i", 0.129, 0, 0.2896], ["O", "4i", 0.1526, 0, 0.6931], ["O", "4i", 0.1821, 0, 0.113], ["O", "4i", 0.1959, 0, 0.5267], ["O", "4i", 0.2235, 0, 0.9307], ["O", "4i", 0.2512, 0, 0.3624], ["O", "4i", 0.2664, 0, 0.7637], ["O", "4i", 0.3201, 0, 0.5989], ["O", "4i", 0.3456, 0, 0.0028], ["O", "4i", 0.3884, 0, 0.8336], ["O", "4i", 0.4294, 0, 0.2536]], "relaxed_in": "r²SCAN", "starting_structure": "a measured one from the Crystallography Open Database"}, "values": {"net_doping_per_cm3": [1e+18, 1e+19, 1e+20, 1e+21], "seebeck_coefficient_microvolt_per_K": {"300 K": [-520, -321, -125, -24], "600 K": [-573, -375, -176, -46], "900 K": [-616, -417, -221, -77]}, "seebeck_coefficient_with_scattering_by_density_of_states_microvolt_per_K": {"300 K": [-513, -315, -120, 64], "600 K": [-564, -365, -165, 48], "900 K": [-591, -392, -192, 5]}, "seebeck_coefficient_by_axis_microvolt_per_K": {"best conducting": {"300 K": [-527, -329, -135, -14], "600 K": [-584, -386, -187, -37], "900 K": [-623, -425, -228, -72]}, "second": {"300 K": [-502, -303, -99, null], "600 K": [-538, -338, -134, -54], "900 K": [-574, -376, -177, -65]}, "third": {"300 K": [null, null, null, -200], "600 K": [null, null, null, -187], "900 K": [null, null, null, -174]}}, "conductivity_over_relaxation_time_1e18_per_ohm_m_s": {"300 K": [0.031, 0.31, 3.0, 12], "600 K": [0.027, 0.27, 2.5, 12], "900 K": [0.021, 0.21, 2.0, 11]}, "conductivity_over_relaxation_time_by_axis_1e18_per_ohm_m_s": {"best conducting": {"300 K": [0.065, 0.65, 6.5, 32], "600 K": [0.061, 0.6, 5.9, 29], "900 K": [0.05, 0.5, 4.8, 27]}, "second": {"300 K": [0.029, 0.28, 2.5, null], "600 K": [0.02, 0.2, 1.7, 3.4], "900 K": [0.013, 0.13, 1.1, 3.7]}, "third": {"300 K": [null, null, null, 1.4], "600 K": [null, null, null, 1.8], "900 K": [null, null, null, 1.7]}}, "undoped_seebeck_coefficient_microvolt_per_K": {"900 K": -765}, "undoped_seebeck_coefficient_with_scattering_by_density_of_states_microvolt_per_K": {"900 K": -915}, "undoped_seebeck_coefficient_by_axis_microvolt_per_K": {"best conducting": {"900 K": -681}, "second": {"900 K": -1141}, "third": {"900 K": null}}, "undoped_conductivity_over_relaxation_time_1e18_per_ohm_m_s": {"900 K": 3.1e-05}, "undoped_conductivity_over_relaxation_time_by_axis_1e18_per_ohm_m_s": {"best conducting": {"900 K": 7.7e-05}, "second": {"900 K": 1.6e-05}, "third": {"900 K": null}}, "undoped_carriers_of_each_sign_per_cm3": {"900 K": 1200000000000000.0}, "fermi_level_above_the_conduction_band_bottom_eV": {"300 K": [-0.1, -0.04, 0.04, 0.28], "600 K": [-0.25, -0.13, 0.01, 0.26], "900 K": [-0.42, -0.24, -0.04, 0.23]}, "conductivity_mass_in_electron_masses": {"300 K": [0.91, 0.91, 0.95, 2.4], "600 K": [1.0, 1.1, 1.1, 2.4], "900 K": [1.3, 1.3, 1.4, 2.6]}, "seebeck_mass_in_electron_masses": {"300 K": [1.2, 1.2, 1.0, 0.78], "600 K": [0.93, 0.92, 0.84, 0.77], "900 K": [0.86, 0.86, 0.83, 0.89]}, "highest_power_factor_over_relaxation_time_1e10_W_per_m_K2_s": {"300 K": 5.1, "600 K": 7.8, "900 K": 10}, "doping_at_that_power_factor_per_cm3": {"300 K": 6e+19, "600 K": 9e+19, "900 K": 2e+20}, "seebeck_coefficient_at_that_power_factor_microvolt_per_K": {"300 K": -173, "600 K": -183, "900 K": -181}, "gap_of_these_bands_eV": 1.95}, "ground_state": {"method": "r²SCAN", "program": "dft", "energy_above_hull_meV_per_atom": 3, "magnetic_order": "none"}, "notes_on_the_results": {"notes": ["The bands are r²SCAN's, corrected by a fit to HSE06's own levels at 36 k-points. Near the edges the fit misses a point that is left out of it by about 2 meV, on average.", "The bands have a gap of 1.95 eV, against a gap of 1.01 eV in r²SCAN with spin–orbit coupling.", "The sums count the calculated bands' states within 1.2 eV of the band edges, with BoltzTraP2's limit on the Fermi function's argument (fd._FD_XMAX) set to 60. For the second set, our script finds the mean squared velocity at each energy in bins of 0.005 meV, on up to eight randomly shifted k-meshes.", "BoltzTraP2 interpolated the bands from 286 k-points that symmetry leaves distinct, and misses further points near the edges by about 5 meV. The crystal's lattice planes lie up to 15.5 Å apart, so each k-point near a band edge was put on a line of 16 across the zone, at right angles to those planes. As a check, the sums were repeated with lines of half as many, and with a Fourier series that is smoother from one line to the next, each time with other random shifts. That changes the given tables of Seebeck coefficients and conductivities by 5% or less, with a coefficient's size taken as at least 86 μV/K and at most 500. Any that it changes by over 5%, or doesn't give, is null, as is an axis's coefficient wherever its conductivity is. So is any mass or power factor that rests on one, or itself changes by over 10%, or whose best doping isn't settled. The values along an axis are null wherever it conducts under 2% as well as the best, since the fit's errors of a few meV can exceed the bands' own dispersion along it.", "The undoped values hang on the gap, and the coefficient above all on the assumption that electrons and holes have the same relaxation time. At 900 K they hold only for a perfect crystal, since a real one's defects can outnumber so few carriers. At 300 and 600 K so few carriers cross the gap that they aren't given.", "The values without an axis are for grains of all orientations side by side. In so low a symmetry the axes are the conductivity's principal ones, which are found anew at each doping and temperature. It can conduct under 5% as well along the third as it does at best, so the coefficient there is of little use."]}, "run_times": {"this_property": ["r²SCAN+SOC single point with band energies, 5 runs (47 atoms, 20 k-points): from 46 s (bands at 6 k-points) to 96 s (bands at 28 k-points) on 16 vCPUs (AMD EPYC), summing to 6.3 min.", "Gaussian-process model of a hybrid's correction to the bands, 3 runs: 1 s each on 4 vCPUs (AMD EPYC), summing to 3 s.", "HSE06+SOC single point with band energies, 5 runs (47 atoms, 10 k-points, bands at 6 k-points, light settings): 13 to 15 min each on 8 vCPUs (AMD EPYC), summing to 70 min.", "r²SCAN+SOC single point with band energies, 6 runs (47 atoms, 20 k-points): from 1.8 min to 4.7 min (both of those: bands at 40 k-points) on 16 vCPUs (Intel Xeon), summing to 18 min.", "BoltzTraP2, band interpolation and Boltzmann transport, 3 runs (47 atoms, 12 bands): from 10 s (150 irreducible k-points) to 21 s (286 irreducible k-points) on 4 vCPUs (AMD EPYC), summing to 48 s.", "Together these used 16 vCPU-hours."]}}